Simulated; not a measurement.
{"formula": "Ba3Ga2(HPO3)6", "space_group": "R-3", "property": "electric field gradients and quadrupole couplings", "method": {"name": "r²SCAN", "program": "dft", "known_error": "In our tests on 74 crystals, 83 quadrupole couplings of various elements lay typically 10% from the measured ones, and within 25% four times in five, though small ones can be far off."}, "notes": ["The gradients are for atoms at rest. Vzz is the tensor's principal value of largest size. A coupling is the size of eQVzz/h, for the isotope's tabulated quadrupole moment Q (Stone, IAEA, INDC(NDS)-0833, 2021). A site's number counts its element's sites in the structure's order.", "Our tests had no ²H. Where water or a CH₃, NH₃ or NH₄ group turns, a measured coupling is an average, and can be far smaller.", "The remaining notes are on the crystal's structure and ground state.", "The gap in r²SCAN is typically 20 to 30% too narrow, by our tests."], "caution": "Some of these results are doubtful; see the notes after them.", "structure": {"cell": {"a": 15.739, "c": 12.699}, "sites": [["Ba", "18f", 0.0088, 0.2606, 0.9176], ["Ga", "3a", 0, 0, 0], ["Ga", "9e", 0.5, 0, 0], ["H", "18f", 0.027, 0.8806, 0.5655], ["H", "18f", 0.0345, 0.9311, 0.7565], ["P", "18f", 0.0202, 0.1512, 0.1795], ["P", "18f", 0.0515, 0.8067, 0.5533], ["O", "18f", 0.0236, 0.5241, 0.2828], ["O", "18f", 0.0369, 0.2896, 0.4046], ["O", "18f", 0.0467, 0.8109, 0.855], ["O", "18f", 0.0593, 0.1192, 0.0848], ["O", "18f", 0.0592, 0.7941, 0.4346], ["O", "18f", 0.1074, 0.8879, 0.2431]], "relaxed_in": "r²SCAN", "starting_structure": "a measured one from the Crystallography Open Database"}, "values": {"sites": {"Ba": {"Vzz_1e21_V_per_m2": -10.5, "asymmetry": 0.8, "isotope": "137Ba", "quadrupole_coupling_size_MHz": 59.9, "highest_NQR_line_MHz": 33.0}, "Ga1": {"Vzz_1e21_V_per_m2": 0.01, "asymmetry": 0.0, "Vzz_axis": "along c", "isotope": "69Ga", "quadrupole_coupling_size_MHz": 0.043, "highest_NQR_line_MHz": 0.022}, "Ga2": {"Vzz_1e21_V_per_m2": 3.9, "asymmetry": 0.66, "Vzz_axis": "towards a neighbouring O", "isotope": "69Ga", "quadrupole_coupling_size_MHz": 16.1, "highest_NQR_line_MHz": 8.63}, "H1": {"Vzz_1e21_V_per_m2": 1.69, "asymmetry": 0.01, "isotope": "2H", "quadrupole_coupling_size_MHz": 0.117, "highest_NQR_line_MHz": 0.088}, "H2": {"Vzz_1e21_V_per_m2": 1.7, "asymmetry": 0.02, "isotope": "2H", "quadrupole_coupling_size_MHz": 0.117, "highest_NQR_line_MHz": 0.088}, "P1": {"Vzz_1e21_V_per_m2": 2.4, "asymmetry": 0.83}, "P2": {"Vzz_1e21_V_per_m2": -2.41, "asymmetry": 0.94}, "O1": {"Vzz_1e21_V_per_m2": 7.43, "asymmetry": 0.04, "isotope": "17O", "quadrupole_coupling_size_MHz": 4.6, "highest_NQR_line_MHz": 1.38}, "O2": {"Vzz_1e21_V_per_m2": 9.21, "asymmetry": 0.34, "isotope": "17O", "quadrupole_coupling_size_MHz": 5.7, "highest_NQR_line_MHz": 1.67}, "O3": {"Vzz_1e21_V_per_m2": 7.12, "asymmetry": 0.14, "isotope": "17O", "quadrupole_coupling_size_MHz": 4.41, "highest_NQR_line_MHz": 1.32}, "O4": {"Vzz_1e21_V_per_m2": 8.82, "asymmetry": 0.48, "isotope": "17O", "quadrupole_coupling_size_MHz": 5.46, "highest_NQR_line_MHz": 1.57}, "O5": {"Vzz_1e21_V_per_m2": 9.57, "asymmetry": 0.26, "isotope": "17O", "quadrupole_coupling_size_MHz": 5.92, "highest_NQR_line_MHz": 1.75}, "O6": {"Vzz_1e21_V_per_m2": 10.0, "asymmetry": 0.26, "isotope": "17O", "quadrupole_coupling_size_MHz": 6.19, "highest_NQR_line_MHz": 1.83}}}, "ground_state": {"method": "r²SCAN", "program": "dft", "energy_above_hull_meV_per_atom": 0, "magnetic_order": "none"}, "notes_on_the_results": {"notes": ["By Löwdin's projections, Ga1's p orbital along the axis of Vzz holds 0.42 electrons, and the two across it 0.43 each on average; Ga2's p orbital along the axis of Vzz holds 0.42 electrons, and the two across it 0.43 each on average. These counts move charge from anions to cations, so they compare only between sites with like neighbours, and to about 0.03 electron. In our tests an imbalance of under 0.2 electron followed the gradient poorly.", "Where the asymmetry is near 1, Vzz's sign and axis say little."]}, "run_times": {"this_property": ["r²SCAN single point with electric field gradients (70 atoms, 54 k-points): 27 s on 16 vCPUs (AMD EPYC).", "r²SCAN single point (70 atoms, 54 k-points): 41 s on 16 vCPUs (AMD EPYC).", "Together these used 18 vCPU-minutes."]}}